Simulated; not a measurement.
{"material": "amorphous Ta₀.₈Al₀.₂O₂.₃ on SiGe₃", "family": "amorphous insulators on silicon, germanium and other cubic channels", "design": {"channel": "SiGe3", "host": "Ta", "guest": "Al", "share": 0.2, "nitrogen": 0}, "what": "one cell of amorphous Ta₀.₈Al₀.₂O₂.₃", "formula": "Al6Ta24O69", "method": "Quenched from the melt with the learned potential PET-MAD, which also gave the vibrations, and relaxed with its cell in r²SCAN (our DFT code). The gap with vibrations is from one snapshot, so its difference from the gap at rest is noisy. A gap is at Γ. It passes over one filled level for every 20 anions, and up to as many empty ones that are spread over fewer than ten atoms. The optical permittivity is from r²SCAN in VASP.", "check_against_measurements": {"summary": "This method failed its check, against internal photoemission from one group on 12 channels and photoemission from seven groups on silicon. Between channels, a change in the insulator's conduction edge over the channel's valence edge was 0.68 eV off (root mean square), where 0.5 was allowed and predicting no change gives 0.70. A change of insulator was 0.69 eV off for electrons, against 0.64, and 0.87 for holes, against 0.92. Without silica, both were about twice as far off as predicting no change. Against internal photoemission, the conduction edges of insulators other than silica lay 0.5 eV too low on silicon, on average, and 0.5 eV too high on germanium. Barriers for holes were 0.7 eV too high on average, and Al₂O₃'s and HfO₂'s on silicon 0.9 to 2.3 eV too high. Nine of the alloy channels weren't compared, SiGe among them. The channel's gap, which the barrier for electrons subtracts, is unchecked, as are the density, the permittivity and the bonds.", "properties": {}}, "caveats": ["By our own rule, a cell is partly crystallised if its cations' strongest Bragg peak is over half a perfect crystal's. Glassy ones have 0.15 to 0.4 of it, and some lie between.", "The hybrid's gaps of these glasses can miss those of real films by about 2 eV either way. Silica's is 9.9 eV against a measured 8.9 (Afanas'ev and Stesmans, 2000)."], "quench_ps": 13.8, "partly_crystallised": false, "density_g_cm3": 6.814, "optical_permittivity_zz": 3.985, "gap_ev": {"r2scan": 3.889, "hse06": 4.97, "dielectric_dependent_pbe0": 5.749, "dielectric_dependent_pbe0_with_vibrations": 5.852}, "cations": {"Al": {"anions_around": 4.333, "median_bond_angstrom": 1.77}, "Ta": {"anions_around": 5.833, "median_bond_angstrom": 1.978}}, "largest_force_left_ev_angstrom": 0.632, "structure_from_learned_potential": {"lattice_angstrom": [[11.227, 0.0, 0.0], [0.0, 11.227, 0.0], [0.0, 0.0, 11.227]], "sites_fractional": [["O", 0.3535, 0.4588, 0.7061], ["Ta", 0.9098, 0.2751, 0.2302], ["Ta", 0.6251, 0.1649, 0.6305], ["Ta", 0.6918, 0.5003, 0.2273], ["O", 0.6679, 0.1982, 0.7991], ["O", 0.6685, 0.7873, 0.7679], ["O", 0.0949, 0.7889, 0.9139], ["Ta", 0.7938, 0.8727, 0.6539], ["Al", 0.0957, 0.6352, 0.922], ["O", 0.0738, 0.7333, 0.2467], ["O", 0.1463, 0.1799, 0.9992], ["O", 0.8355, 0.0985, 0.3625], ["Ta", 0.1727, 0.1876, 0.3885], ["Ta", 0.2676, 0.192, 0.8899], ["O", 0.1782, 0.3263, 0.5077], ["O", 0.7486, 0.0042, 0.9059], ["O", 0.5726, 0.1167, 0.4706], ["O", 0.4066, 0.1296, 0.9607], ["Ta", 0.4324, 0.0572, 0.4047], ["O", 0.2517, 0.0399, 0.3453], ["Ta", 0.3386, 0.332, 0.5975], ["Al", 0.8093, 0.665, 0.4349], ["O", 0.0462, 0.1229, 0.4886], ["O", 0.6952, 0.0019, 0.6512], ["O", 0.0866, 0.5831, 0.0675], ["O", 0.9907, 0.0234, 0.9341], ["O", 0.4763, 0.0787, 0.2455], ["O", 0.112, 0.4992, 0.3322], ["O", 0.3238, 0.7677, 0.2011], ["Ta", 0.0199, 0.5695, 0.216], ["O", 0.9802, 0.4057, 0.6471], ["O", 0.8465, 0.5813, 0.228], ["Ta", 0.8833, 0.4503, 0.7742], ["O", 0.4491, 0.5918, 0.0129], ["O", 0.7558, 0.3418, 0.2401], ["O", 0.3222, 0.3565, 0.9234], ["O", 0.6402, 0.744, 0.0018], ["Ta", 0.1932, 0.8442, 0.2711], ["O", 0.2364, 0.012, 0.8342], ["O", 0.7457, 0.5649, 0.8545], ["O", 0.406, 0.6684, 0.422], ["O", 0.8651, 0.3059, 0.8638], ["Ta", 0.3656, 0.9516, 0.7284], ["O", 0.4483, 0.9007, 0.4419], ["O", 0.9824, 0.3989, 0.1617], ["O", 0.3342, 0.517, 0.2041], ["Al", 0.8964, 0.1879, 0.4831], ["O", 0.4461, 0.2873, 0.142], ["O", 0.042, 0.0363, 0.6888], ["Al", 0.6151, 0.5933, 0.9597], ["O", 0.9505, 0.3095, 0.3962], ["O", 0.8018, 0.7999, 0.3516], ["Ta", 0.0628, 0.4797, 0.5046], ["O", 0.3419, 0.1948, 0.4666], ["O", 0.9018, 0.9193, 0.5327], ["O", 0.1093, 0.8278, 0.6679], ["O", 0.2174, 0.8203, 0.442], ["O", 0.5028, 0.2884, 0.621], ["O", 0.2602, 0.9993, 0.5902], ["Ta", 0.8886, 0.9394, 0.3346], ["O", 0.7532, 0.7208, 0.5777], ["O", 0.0547, 0.1591, 0.2423], ["O", 0.2349, 0.2939, 0.2718], ["O", 0.3797, 0.8023, 0.6565], ["O", 0.5324, 0.5695, 0.8184], ["Ta", 0.0365, 0.062, 0.0921], ["Ta", 0.37, 0.5099, 0.8696], ["Ta", 0.7738, 0.1705, 0.9263], ["O", 0.5495, 0.5727, 0.5892], ["O", 0.4658, 0.8923, 0.8614], ["Al", 0.357, 0.7882, 0.504], ["O", 0.1555, 0.955, 0.1408], ["O", 0.8988, 0.8579, 0.7792], ["Ta", 0.6645, 0.6167, 0.7065], ["O", 0.2403, 0.6016, 0.8722], ["Ta", 0.0576, 0.9175, 0.815], ["O", 0.9897, 0.5543, 0.8411], ["Ta", 0.5127, 0.1358, 0.0903], ["O", 0.9181, 0.9564, 0.1714], ["O", 0.5714, 0.9797, 0.0557], ["Ta", 0.3794, 0.3775, 0.267], ["O", 0.5515, 0.6218, 0.2437], ["O", 0.2677, 0.2355, 0.7253], ["O", 0.6638, 0.4928, 0.0672], ["O", 0.5503, 0.4125, 0.311], ["O", 0.4761, 0.0622, 0.6869], ["O", 0.0501, 0.926, 0.3724], ["Ta", 0.1029, 0.9485, 0.553], ["O", 0.693, 0.565, 0.4022], ["O", 0.9416, 0.593, 0.4627], ["O", 0.1686, 0.5683, 0.5734], ["Ta", 0.6195, 0.8838, 0.9215], ["Ta", 0.5171, 0.5516, 0.4265], ["Al", 0.4177, 0.6445, 0.161], ["O", 0.7763, 0.2162, 0.5775], ["O", 0.6565, 0.208, 0.0395], ["O", 0.3864, 0.4287, 0.4467], ["O", 0.7686, 0.4968, 0.6515], ["O", 0.8869, 0.1763, 0.0815]]}, "structure_after_r2scan": {"lattice_angstrom": [[10.742, -0.066, 0.134], [-0.066, 11.126, -0.08], [0.134, -0.08, 11.438]], "sites_fractional": [["O", 0.3424, 0.4592, 0.706], ["Ta", 0.9304, 0.2887, 0.2154], ["Ta", 0.6258, 0.1575, 0.6402], ["Ta", 0.6944, 0.5059, 0.2152], ["O", 0.6798, 0.1906, 0.7991], ["O", 0.6668, 0.7899, 0.7576], ["O", 0.08, 0.8043, 0.9361], ["Ta", 0.8192, 0.8668, 0.6537], ["Al", 0.0922, 0.6491, 0.9593], ["O", 0.0407, 0.782, 0.2742], ["O", 0.147, 0.174, 0.999], ["O", 0.8362, 0.0523, 0.3954], ["Ta", 0.1533, 0.1637, 0.3738], ["Ta", 0.2715, 0.1892, 0.8886], ["O", 0.172, 0.3739, 0.5371], ["O", 0.7329, 0.9944, 0.9], ["O", 0.5644, 0.0907, 0.4911], ["O", 0.416, 0.1355, 0.9526], ["Ta", 0.4354, 0.0493, 0.3967], ["O", 0.2707, 0.0399, 0.298], ["Ta", 0.3305, 0.3281, 0.603], ["Al", 0.8066, 0.6652, 0.4339], ["O", 0.0572, 0.1318, 0.5243], ["O", 0.7183, 0.9953, 0.6416], ["O", 0.1094, 0.6285, 0.1079], ["O", 0.9638, 0.0414, 0.9185], ["O", 0.5236, 0.0799, 0.2552], ["O", 0.1497, 0.5405, 0.3504], ["O", 0.3178, 0.7635, 0.2013], ["Ta", 0.0301, 0.5952, 0.2488], ["O", 0.0004, 0.4963, 0.6675], ["O", 0.8496, 0.5925, 0.219], ["Ta", 0.8878, 0.468, 0.7947], ["O", 0.4446, 0.588, 0.0106], ["O", 0.772, 0.3483, 0.2395], ["O", 0.312, 0.3615, 0.9191], ["O", 0.6368, 0.743, 0.9924], ["Ta", 0.2049, 0.8685, 0.2709], ["O", 0.2182, 0.018, 0.8295], ["O", 0.7502, 0.5755, 0.8516], ["O", 0.3968, 0.6568, 0.409], ["O", 0.8767, 0.308, 0.8528], ["Ta", 0.3534, 0.9363, 0.7224], ["O", 0.4162, 0.8871, 0.4099], ["O", 0.0143, 0.4245, 0.1829], ["O", 0.3348, 0.502, 0.1983], ["Al", 0.8943, 0.1705, 0.4846], ["O", 0.4113, 0.2546, 0.1517], ["O", 0.9698, 0.9947, 0.6788], ["Al", 0.614, 0.5894, 0.9552], ["O", 0.9692, 0.2654, 0.38], ["O", 0.7822, 0.793, 0.348], ["Ta", 0.0976, 0.5294, 0.5209], ["O", 0.3217, 0.1876, 0.452], ["O", 0.9363, 0.8574, 0.5118], ["O", 0.149, 0.851, 0.69], ["O", 0.191, 0.8275, 0.4427], ["O", 0.5032, 0.2793, 0.6243], ["O", 0.2641, 0.0071, 0.5776], ["Ta", 0.8995, 0.9125, 0.3276], ["O", 0.7615, 0.7121, 0.5782], ["O", 0.0638, 0.154, 0.2163], ["O", 0.2046, 0.3072, 0.3016], ["O", 0.3954, 0.8027, 0.6324], ["O", 0.5299, 0.5661, 0.8152], ["Ta", 0.0308, 0.054, 0.0809], ["Ta", 0.3589, 0.5149, 0.8675], ["Ta", 0.7935, 0.1571, 0.9176], ["O", 0.5428, 0.5707, 0.582], ["O", 0.4339, 0.8636, 0.8561], ["Al", 0.3302, 0.7668, 0.4983], ["O", 0.1512, 0.945, 0.127], ["O", 0.905, 0.8116, 0.7855], ["Ta", 0.662, 0.6113, 0.6964], ["O", 0.2294, 0.6154, 0.8795], ["Ta", 0.0493, 0.911, 0.8201], ["O", 0.9838, 0.5475, 0.9041], ["Ta", 0.5182, 0.1229, 0.0923], ["O", 0.904, 0.9633, 0.168], ["O", 0.5402, 0.9634, 0.0469], ["Ta", 0.3685, 0.3647, 0.2701], ["O", 0.5554, 0.6225, 0.2344], ["O", 0.2627, 0.2303, 0.7241], ["O", 0.6691, 0.4882, 0.0577], ["O", 0.5475, 0.4094, 0.2951], ["O", 0.4787, 0.0484, 0.7086], ["O", 0.0703, 0.9882, 0.3705], ["Ta", 0.098, 0.953, 0.5531], ["O", 0.6963, 0.5556, 0.3972], ["O", 0.9517, 0.5981, 0.4334], ["O", 0.209, 0.638, 0.5649], ["Ta", 0.6001, 0.8731, 0.9067], ["Ta", 0.5143, 0.5437, 0.4211], ["Al", 0.4125, 0.6369, 0.1593], ["O", 0.7748, 0.2212, 0.574], ["O", 0.6664, 0.1908, 0.0353], ["O", 0.3927, 0.4142, 0.4477], ["O", 0.763, 0.4819, 0.6622], ["O", 0.8976, 0.1941, 0.0726]]}, "run_times": ["r²SCAN and HSE06 on the channel's crystal in our DFT code (8 atoms): 227 s on 16 vCPUs (AMD EPYC).", "melt, quench and vibrations of the glass with PET-MAD, 6 runs (99 atoms): 953 to 1,958 s each on 4 vCPUs (AMD EPYC, Intel Xeon).", "r²SCAN relaxation of the glass in our DFT code, 6 runs (99 atoms): 158 to 726 s each on 16 vCPUs (AMD EPYC, Intel Xeon).", "levels of the glass in our DFT code, once with HSE06 and twice with dielectric-dependent PBE0, 6 runs (99 atoms): 234 to 569 s each on 16 vCPUs (AMD EPYC, Intel Xeon).", "melt and quench of the insulator on the channel with PET-MAD, 10 runs (223 atoms): 582 to 955 s each on 16 vCPUs (Intel Xeon).", "r²SCAN relaxation of the stack in our DFT code, 10 runs (223 atoms): 179 to 916 s each on 16 vCPUs (AMD EPYC, Intel Xeon)."]}